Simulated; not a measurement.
{"formula": "CaLaAuSi3", "space_group": "Fmmm", "property": "optical response and colour of a metal", "method": {"name": "r²SCAN", "program": "dft", "known_error": "In our tests on 21 metals, its reflectance near 633 nm missed the measured one by 4 percentage points in the median, but by 19 to 28 in copper, TiN and AuAl₂, and in an earlier test by 38 in VN."}, "notes": ["The spectrum is that of independent particles, without local fields or spin–orbit coupling. The free electrons' damping isn't calculated, but taken as 0.1 eV. The transitions between bands are smeared by 0.1 eV, and their lifetimes, which would smooth peaks and dips, are left out.", "A reflectance is a flat surface's at normal incidence, and the colour is that of its mirror reflection in daylight. They and ε are means over polarisations. The film is free-standing and has that mean ε, and the sunlight is AM1.5G. The sphere is far smaller than the wavelength, and a value for a range is a mean over photon energy. The dip is the lowest clear local minimum from 390 to 750 nm, and its place is only rough.", "r²SCAN misplaces the f levels of La, so the transitions from or to them are unreliable.", "The lowest plasmon is taken as the first energy at which ε₁ rises through zero with an ε₂ under 2, or under 5 if that zero is sharp. The strongest peak of energy loss can lie far higher. Over 8 eV ε₁ often grazes zero, so the plasmon can be many eV wide, and another zero could have counted. Its energy hasn't been tested against measurement."], "structure": {"cell": {"a": 8.263, "b": 8.847, "c": 14.355}, "sites": [["Ca", "8f", 0.25, 0.25, 0.25], ["La", "8h", 0, 0.2444, 0], ["Au", "8i", 0, 0, 0.3306], ["Si", "8i", 0, 0, 0.1632], ["Si", "16n", 0.247, 0, 0.082]], "relaxed_in": "r²SCAN", "starting_structure": "a calculated one from the Open Quantum Materials Database"}, "values": {"unscreened_plasma_energy_of_free_electrons_eV": 3.11, "least_unscreened_plasma_energy_over_polarisations_eV": 2.63, "polarisation_of_plasmon_and_onset": "along c", "lowest_plasmon_eV": 13.78, "interband_onset_eV": null, "reflectance_percent": {"450 nm": 44, "550 nm": 46, "633 nm": 41, "650 nm": 42}, "permittivity_at_633_nm": {"ε1": 11, "ε2": 15}, "dip_in_reflectance": {"wavelength_nm": 630, "reflectance_percent": 41}, "interband_ε2": {"0.5 eV": 30, "0.75 eV": 18, "1 eV": 15, "1.25 eV": 12, "1.5 eV": 16, "2 eV": 15, "3 eV": 14, "5 eV": 7.4}, "colour_CIELAB": {"L*": 73, "a*": -4, "b*": 0, "C*": 4}, "sunlight_absorbed_by_an_opaque_piece_percent": 53, "daylight_through_a_10_nm_film_percent": 24, "width_of_hyperbolic_range_eV": 0.0, "absorption_of_a_small_sphere_in_water_um2_per_um3": {"400 to 700 nm": 12, "700 to 1350 nm": 6.6}, "mean_interband_ε2_from_800_to_2500_nm": 16}, "ground_state": {"method": "r²SCAN", "program": "dft", "energy_above_hull_meV_per_atom": 0, "magnetic_order": "none"}, "notes_on_the_results": {"notes": ["The free electrons' plasma energy is 3.11 eV (3.3 along a, 2.6 along b and 3.4 along c). The plasmon is given for light polarised along c, where the crystal conducts best. That polarisation's ε₁ first rises through zero at 0.79 eV, but with an ε₂ of 22 that is too damped to count as a plasmon. The lowest zero that is sharp, or has little loss, is the plasmon at 13.78 eV.", "Up to 8 eV, the mean ε₂ of the transitions between bands has a local peak of 20 at 2.3 eV. For light polarised along c, the ε₂ of the transitions between bands is already over 1 at 0.3 eV, the lowest energy that is looked at, so no onset is given. A clear window, in which it stays under 1 just above the plasmon, is looked for only where the plasmon lies under 5 eV.", "At 633 nm, by axis, ε is 19 + 20i along a, 2.5 + 6.0i along b and 12 + 18i along c. Depending on the polarisation, it reflects 49% along a, 28% along b and 47% along c, a contrast of 22 points by the unrounded values.", "Between 0.5 and 5 eV, a small sphere of it in water absorbs with its most prominent peak at 1.86 eV, where its cross-section for each volume is 10 μm² per μm³ and ε is 1.1 + 7.1i for the polarisation that absorbs most. By 5 eV that cross-section has risen further, to 60. The sphere's plasmon needs ε₁ near −3.5 and a small ε₂.", "From 3.19 eV to 6.20 eV, ε₁ is negative for one polarisation and positive for another, and that is the widest of several such stretches. But to count as hyperbolic it has to be larger in size than ε₂ in both, and no such range is 0.05 eV wide. Within that stretch it comes nearest at 3.84 eV, where ε is −6.2 + 13i along a, 4.3 + 9.5i along b and −5.8 + 12i along c."]}, "run_times": {"this_property": ["r²SCAN single point with independent-particle optics (12 atoms, 243 k-points, 109 empty bands): 29 min on 4 vCPUs (AMD EPYC)."]}}